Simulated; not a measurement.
{"material": "NbB2", "space_group": "P6/mmm (191)", "method": "Plane-wave PAW DFT in our DFT code, on a perfect, fully ordered crystal, which may really be disordered, or stable only at another pressure or temperature. The main method, r²SCAN, relaxed it at 0 K within its space group, and searched its primitive cell for a lower electronic or magnetic state. Its Fermi surface is in r²SCAN, PBEsol, LAK (the meta-GGA of Lebeda, Aschebrock and Kümmel), HSE06 and r²SCAN with spin–orbit coupling, all from that structure and any moments, with no further search. Spin–orbit coupling is left out unless it's named. The interpolated bands were cut into sheets at a row of energies, for a thermal mean at 295 K, and Chambers's formula was summed over the electrons' semiclassical orbits on them, without magnetic breakdown. Except in any section on phonons, the scattering isn't calculated. Every state is assumed to have either the same mean free path λ or the same relaxation time, whose size then cancels from the weak-field Hall coefficient. In r²SCAN, PBEsol, LAK, HSE06 and r²SCAN with spin–orbit coupling the sheets are the program's coarser ones, since the run with the usual ones failed. The Hall tensors for assumed scattering in r²SCAN, PBEsol, LAK, HSE06 and r²SCAN with spin–orbit coupling, at 295 K, and any bands' parts of them, come instead from further runs, in which our own code summed the weak-field limit of Chambers's formula over the sheets' triangles, with no orbits. Those sheets were cut at the usual accuracy, though in r²SCAN, PBEsol, LAK, HSE06 and r²SCAN with spin–orbit coupling without the program's optional refinement.", "definitions": "The Hall tensor R is that of E = (R B) × J, and is negative for electrons. Its mean is a third of its trace. The Hall density is 1/|eR|, from that mean, and counts the carriers only for a single round pocket. ρλ is the resistivity times an equal path, and its mean is that of the mean conductivity. The Hall mobility is the size of the mean R over the mean resistivity, so in an anisotropic metal it mixes directions. It's left out where the anisotropy is extreme, or puts it above the mobility for every choice of axes. The ballistic conductance is per area of the named plane. x lies along a, y in the plane of a and b, and z at right angles to both.", "tests": "Our tests, as shares of a Hall tensor's largest component (or of 0.5e-10 m³/C, if that is more), for assumed scattering: in the main method, finer meshes and sheets moved about 4,000 metals' tensors at 0 K by a median 0.3%, about one in 100 by over 10%, and the worst by 56%. Our own sum over the triangles stands in for the orbits where the usual sheets failed, where ρλ differs over tenfold between directions, or where the tensors at 0 and 295 K lie very far apart. In PBEsol, VASP with BoltzTraP2 repeated 131 cells of up to 8 atoms within a median 2.5% for equal paths and 5% for equal times, though a tenth were over about 20% off, and the worst 73%. The finer settings moved the mean transverse magnetoresistance at 100 T nm by a median 0.3% of itself and up to 20%, where it's over 0.001%. HSE06's k-mesh is twice as coarse as the others', and neither it nor the phonons' meshes were tested.", "lab_check": "Our Hall coefficients missed their lab check, which was fixed beforehand for equal paths. In 15 nonmagnetic compounds at room temperature, two of them silicides and none an aluminide, the main method's differed from the measured ones by a median 59%, with one sign wrong, and 5 of 14 elements' signs were wrong too. For equal times the compounds' differed by 57%, with no sign wrong. With the phonons' own scattering they differed by 39%, with no sign wrong, in the 14 that gave a value. Most of the measurements are of films or were read off figures, and three doubtful ones were left out. Other studies of three of our worst misses, which we looked for only afterwards, differ from those used by up to tenfold and lie nearer to ours, so these figures may overstate our errors up to twofold.", "series": ["The B–Nb system: Hall coefficients", "Crystals in P6/mmm with 2 B and 1 X in the primitive cell: Hall coefficients"], "with_the_phonons'_scattering": {"method": "The linearised Boltzmann equation was solved at 295 K, at each functional's own 0 K lattice and without spin–orbit coupling, with harmonic phonons and their couplings from density-functional perturbation theory. It leaves out thermal expansion, anharmonicity, defects and all other scattering. The mean free path is ρλ over the resistivity, averaged over three axes.", "by_method": {"r²SCAN": {"Hall_coefficient_1e-10_m3_C": {"field along a": -1.08, "field along c": -0.637, "mean": -0.933}, "resistivity_uohm_cm": {"along a": 9.81, "along c": 9.72, "mean": 9.78}, "mean_free_path_nm": 6.16, "Hall_mobility_cm2_V_s": 9.5, "cell_lengths_A": [3.102, 3.102, 3.323]}, "PBEsol": {"Hall_coefficient_1e-10_m3_C": {"field along a": -1.06, "field along c": -0.582, "mean": -0.901}, "resistivity_uohm_cm": {"along a": 8.46, "along c": 8.21, "mean": 8.37}, "mean_free_path_nm": 7.2, "Hall_mobility_cm2_V_s": 11.0, "cell_lengths_A": [3.096, 3.096, 3.288]}, "RPBE": {"Hall_coefficient_1e-10_m3_C": {"field along a": -1.1, "field along c": -0.631, "mean": -0.945}, "resistivity_uohm_cm": {"along a": 9.91, "along c": 9.85, "mean": 9.89}, "mean_free_path_nm": 6.19, "Hall_mobility_cm2_V_s": 9.6, "cell_lengths_A": [3.124, 3.124, 3.342]}}, "the_resistivity's_lab_check": "This method missed its lab check. At room temperature the main method differed from the measured phonon-limited resistivities of 10 compounds by a factor of 1.6 on average (7 too low). Studies of one compound can differ by 70%. It differed from 16 less certain values, most of which include defects' resistance, by a factor of 1.9 on average (15 too low)."}, "Hall_coefficient_at_295_K_for_assumed_scattering_1e-10_m3_C": {"r²SCAN": {"equal_mean_free_paths": {"field along a": -1.42, "field along c": -0.739, "mean": -1.2}, "equal_relaxation_times": {"field along a": -1.28, "field along c": -0.776, "mean": -1.11}}, "PBEsol": {"equal_mean_free_paths": {"field along a": -1.47, "field along c": -0.709, "mean": -1.21}, "equal_relaxation_times": {"field along a": -1.3, "field along c": -0.78, "mean": -1.12}}, "LAK": {"equal_mean_free_paths": {"field along a": -1.41, "field along c": -0.763, "mean": -1.2}, "equal_relaxation_times": {"field along a": -1.28, "field along c": -0.833, "mean": -1.14}}, "HSE06": {"equal_mean_free_paths": {"field along a": -1.43, "field along c": -0.73, "mean": -1.2}, "equal_relaxation_times": {"field along a": -1.27, "field along c": -0.749, "mean": -1.1}}, "r²SCAN with spin–orbit coupling": {"equal_mean_free_paths": {"field along a": -1.43, "field along c": -0.776, "mean": -1.21}, "equal_relaxation_times": {"field along a": -1.29, "field along c": -0.854, "mean": -1.14}}}, "its_mean_for_equal_paths": {"sign": "All 5 methods with a value have it negative, though they share that assumption.", "range_across_methods_1e-10_m3_C": 0.01, "as_percent_of_their_mean_size": 0.83}, "from_that_mean": {"r²SCAN": {"sign": "as of electrons", "Hall_density_1e22_per_cm3": 5.22, "Hall_density_per_atom": 0.482, "Hall_mobility_for_each_nm_of_path_cm2_V_s": 1.99}, "PBEsol": {"sign": "as of electrons", "Hall_density_1e22_per_cm3": 5.14, "Hall_density_per_atom": 0.475, "Hall_mobility_for_each_nm_of_path_cm2_V_s": 2.01}, "LAK": {"sign": "as of electrons", "Hall_density_1e22_per_cm3": 5.22, "Hall_density_per_atom": 0.482, "Hall_mobility_for_each_nm_of_path_cm2_V_s": 2.0}, "HSE06": {"sign": "as of electrons", "Hall_density_1e22_per_cm3": 5.22, "Hall_density_per_atom": 0.482, "Hall_mobility_for_each_nm_of_path_cm2_V_s": 1.98}, "r²SCAN with spin–orbit coupling": {"sign": "as of electrons", "Hall_density_1e22_per_cm3": 5.16, "Hall_density_per_atom": 0.476, "Hall_mobility_for_each_nm_of_path_cm2_V_s": 2.0}}, "by_band_in_r²SCAN_for_equal_paths": {"about": "The bands near the Fermi level, upwards in energy, but for those with next to no part. Two that a screw axis sticks together on a face of the zone count as one.", "bands": [{"percent_of_the_conductivity": 72.4, "part_of_the_mean_Hall_coefficient_1e-10_m3_C": -0.134}, {"percent_of_the_conductivity": 24.3, "part_of_the_mean_Hall_coefficient_1e-10_m3_C": -0.919}, {"percent_of_the_conductivity": 3.1, "part_of_the_mean_Hall_coefficient_1e-10_m3_C": -0.116}, {"percent_of_the_conductivity": 0.1, "part_of_the_mean_Hall_coefficient_1e-10_m3_C": -0.027}]}, "magnetoresistance": {"about": "The rise of the resistivity in a field, in % and to no finer than 0.001, for equal paths. It depends only on the field times the path. A mean is over fields and currents along x, y and z. These values have no lab check.", "transverse_mean": {"r²SCAN": {"100 T nm": 1.0, "1000 T nm": 24.0}, "PBEsol": {"100 T nm": 1.0, "1000 T nm": 24.0}, "LAK": {"100 T nm": 1.1, "1000 T nm": 24.0}, "HSE06": {"100 T nm": 1.0, "1000 T nm": 24.0}, "r²SCAN with spin–orbit coupling": {"100 T nm": 0.97, "1000 T nm": 24.0}}, "longitudinal_mean": {"r²SCAN": {"100 T nm": 0.41, "1000 T nm": 13.0}, "PBEsol": {"100 T nm": 0.41, "1000 T nm": 13.0}, "LAK": {"100 T nm": 0.42, "1000 T nm": 13.0}, "HSE06": {"100 T nm": 0.4, "1000 T nm": 13.0}, "r²SCAN with spin–orbit coupling": {"100 T nm": 0.37, "1000 T nm": 13.0}}, "in_r²SCAN_at_100_T_nm": {"field along x": {"current along x": 0.49, "current along y": 1.0, "current along z": 0.78}, "field along y": {"current along x": 1.0, "current along y": 0.51, "current along z": 0.79}, "field along z": {"current along x": 1.3, "current along y": 1.3, "current along z": 0.21}}}, "Fermi_surface": {"r²SCAN": {"rho_lambda_1e-16_ohm_m2": {"along a": 6.1, "along c": 5.87, "mean": 6.03}, "mean_speed_1e5_m_s": 9.2, "ballistic_conductance_1e15_S_m2": {"(0001)": 1.26, "(10-10)": 1.24, "(11-20)": 1.25, "(10-11)": 1.24}}, "PBEsol": {"rho_lambda_1e-16_ohm_m2": {"along a": 6.08, "along c": 5.93, "mean": 6.03}, "mean_speed_1e5_m_s": 8.79, "ballistic_conductance_1e15_S_m2": {"(0001)": 1.26, "(10-10)": 1.24, "(11-20)": 1.25, "(10-11)": 1.24}}, "LAK": {"rho_lambda_1e-16_ohm_m2": {"along a": 6.03, "along c": 5.85, "mean": 5.97}, "mean_speed_1e5_m_s": 9.29, "ballistic_conductance_1e15_S_m2": {"(0001)": 1.27, "(10-10)": 1.25, "(11-20)": 1.26, "(10-11)": 1.25}}, "HSE06": {"rho_lambda_1e-16_ohm_m2": {"along a": 6.08, "along c": 5.93, "mean": 6.03}, "mean_speed_1e5_m_s": 10.3, "ballistic_conductance_1e15_S_m2": {"(0001)": 1.26, "(10-10)": 1.24, "(11-20)": 1.25, "(10-11)": 1.24}}, "r²SCAN with spin–orbit coupling": {"rho_lambda_1e-16_ohm_m2": {"along a": 6.15, "along c": 5.88, "mean": 6.06}, "mean_speed_1e5_m_s": 9.17, "ballistic_conductance_1e15_S_m2": {"(0001)": 1.26, "(10-10)": 1.23, "(11-20)": 1.24, "(10-11)": 1.23}}}, "at_0_K": {"Hall_coefficient_1e-10_m3_C": {"r²SCAN": {"equal_mean_free_paths": {"field along a": -1.39, "field along c": -0.769, "mean": -1.18}, "equal_relaxation_times": {"field along a": -1.27, "field along c": -0.726, "mean": -1.09}}}, "largest_change_of_a_component_with_finer_meshes_and_sheets_in_r²SCAN": {"equal_mean_free_paths": {"1e-10_m3_C": 0.001, "percent_of_the_largest_component": 0.1}, "equal_relaxation_times": {"1e-10_m3_C": 0.001, "percent_of_the_largest_component": 0.1}}}, "copper_calculated_likewise": {"Hall_coefficient_at_295_K_1e-10_m3_C": {"with_the_phonons'_scattering": {"r²SCAN": -0.399, "PBEsol": -0.389, "RPBE": -0.477}, "equal_mean_free_paths": {"r²SCAN": -0.357, "PBEsol": -0.358, "LAK": -0.35, "HSE06": -0.375}, "equal_relaxation_times": {"r²SCAN": -0.452, "PBEsol": -0.453, "LAK": -0.444, "HSE06": -0.472}}, "transverse_magnetoresistance_at_100_T_nm_percent": {"r²SCAN": 0.027, "PBEsol": 0.027, "LAK": 0.027, "HSE06": 0.028}}, "structure_in_r²SCAN": {"conventional_cell": {"lengths_A": [3.1021, 3.1021, 3.3231], "angles_deg": [90.0, 90.0, 120.0]}, "primitive_vectors_A": [[3.1021, 0.0, 0.0], [-1.5511, 2.6865, 0.0], [0.0, 0.0, 3.3231]], "fractional_sites": [["Nb", 0.0, 0.0, 0.0], ["B", 0.3333, 0.6667, 0.5], ["B", 0.6667, 0.3333, 0.5]]}, "run_times": ["r²SCAN relaxation of the crystal, with a search for lower electronic states, in our DFT code (3 atoms): 16 s on 32 vCPUs (AMD EPYC).", "r²SCAN Fermi sheets at 295 K, with their orbits in a magnetic field, in our DFT code, in which at least one calculation stopped for want of memory: 104 s on 16 vCPUs (Intel Xeon).", "r²SCAN Fermi sheets at 295 K, with their orbits in a magnetic field, in our DFT code (3 atoms): 37 s on 16 vCPUs (AMD EPYC).", "r²SCAN Fermi sheets at 0 K, with their orbits in a magnetic field, in our DFT code, 2 runs (3 atoms): 20 to 37 s each on 16 vCPUs (AMD EPYC).", "PBEsol Fermi sheets at 295 K, with their orbits in a magnetic field, in our DFT code, in which at least one calculation stopped for want of memory: 99 s on 16 vCPUs (Intel Xeon).", "PBEsol Fermi sheets at 295 K, with their orbits in a magnetic field, in our DFT code (3 atoms): 22 s on 16 vCPUs (AMD EPYC).", "LAK Fermi sheets at 295 K, with their orbits in a magnetic field, in our DFT code, in which at least one calculation stopped for want of memory: 96 s on 16 vCPUs (AMD EPYC 9R45).", "LAK Fermi sheets at 295 K, with their orbits in a magnetic field, in our DFT code (3 atoms): 39 s on 16 vCPUs (Intel Xeon).", "HSE06 Fermi sheets at 295 K, with their orbits in a magnetic field, in our DFT code, in which at least one calculation stopped for want of memory: 60 s on 16 vCPUs (Intel Xeon).", "HSE06 Fermi sheets at 295 K, with their orbits in a magnetic field, in our DFT code (3 atoms): 19 s on 16 vCPUs (AMD EPYC 9R45).", "r²SCAN with spin–orbit coupling Fermi sheets at 295 K, with their orbits in a magnetic field, in our DFT code, in which at least one calculation stopped for want of memory: 92 s on 16 vCPUs (AMD EPYC 9R45).", "r²SCAN with spin–orbit coupling Fermi sheets at 295 K, with their orbits in a magnetic field, in our DFT code (3 atoms): 46 s on 16 vCPUs (Intel Xeon).", "r²SCAN phonons and their Hall coefficient, in our DFT code (3 atoms): 670 s on 32 vCPUs (Intel Xeon).", "PBEsol relaxation of the crystal, with a search for lower electronic states, in our DFT code (3 atoms): 13 s on 32 vCPUs (AMD EPYC).", "PBEsol phonons and their Hall coefficient, in our DFT code (3 atoms): 291 s on 32 vCPUs (Intel Xeon).", "RPBE relaxation of the crystal, with a search for lower electronic states, in our DFT code (3 atoms): 36 s on 32 vCPUs (Intel Xeon).", "RPBE phonons and their Hall coefficient, in our DFT code (3 atoms): 141 s on 32 vCPUs (AMD EPYC).", "r²SCAN Fermi sheets at 295 K, for the sum over their triangles, in our DFT code (3 atoms): 28 s on 16 vCPUs (Intel Xeon).", "PBEsol Fermi sheets at 295 K, for the sum over their triangles, in our DFT code (3 atoms): 57 s on 16 vCPUs (AMD EPYC).", "LAK Fermi sheets at 295 K, for the sum over their triangles, in our DFT code (3 atoms): 19 s on 16 vCPUs (AMD EPYC).", "HSE06 Fermi sheets at 295 K, for the sum over their triangles, in our DFT code (3 atoms): 52 s on 16 vCPUs (Intel Xeon).", "r²SCAN with spin–orbit coupling Fermi sheets at 295 K, for the sum over their triangles, in our DFT code (3 atoms): 96 s on 16 vCPUs (Intel Xeon)."]}